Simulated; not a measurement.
{"formula": "CeOs4P12", "space_group": "Im-3", "property": "relaxed structure and ground state", "method": {"name": "OFR2", "program": "VASP 6.6.1", "in_general": "The crystal is relaxed with density functional theory in VASP, a plane-wave PAW code, using OFR2, a meta-GGA functional that takes the density's Laplacian in place of the orbitals' kinetic energy, with spin. DFT starts from a learned potential's guess (PET-MAD or PET-OMat) where that lies near the starting structure, and from the starting structure too where the guess goes far. A few collinear magnetic orders are tried wherever a moment survives, and the relaxation keeps the starting symmetry unless such an order lowers it. All this is at 0 K, for perfectly ordered crystals, without zero-point energy, spin–orbit coupling, a Hubbard U or long-range dispersion forces. VASP gives the energies, forces and stresses, and our own optimiser moves the atoms and the cell, with the stress corrected for the finite cutoff. In our tests 14 of 17 magnets with up to four atoms gave a result, for 4 to 38 core-hours each, and most larger ones hadn't after three hours on 16 CPUs. Its stress missed its energy's slope by enough to move the volumes of elemental H, Mn and Fe by 4 to 5%, and its forces on Zr were noisy by up to 0.08 eV/Å. Two elements that it doesn't take here converged in it to energies that seem too low by over 0.1 eV per atom, and a compound could do the same.", "caveats": ["In our tests this functional took one or more elements, which it isn't run on, to energies that seem too low by over 0.1 eV per atom. A compound could do the same."]}, "values": {"volume_Å3_per_atom": 15.5, "density_g_per_cm3": 8.02, "formation_energy_eV_per_atom": -0.671, "band_gap_eV": 0.25, "least_direct_gap_eV": 0.25, "magnetic_order": "none"}, "structure": {"cell": {"a": 8.077}, "sites": [["Ce", "2a", 0, 0, 0], ["Os", "8c", 0.25, 0.25, 0.25], ["P", "24g", 0, 0.1435, 0.3546]], "relaxed_in": "OFR2", "starting_structure": "a calculated one from the Materials Project", "before_relaxation": {"space_group": "Im-3", "cell": {"a": 8.084}, "sites": [["Ce", "2a", 0, 0, 0], ["Os", "8c", 0.25, 0.25, 0.25], ["P", "24g", 0, 0.143, 0.3555]]}}, "notes_on_the_results": {"notes": ["Relaxed CeOs₄P₁₂: space group Im-3, 17 atoms in the primitive cell, 15.50 Å³ per atom, 8.02 g/cm³", "Neighbours: Ce has 12 P at 3.09 Å and 8 Os at 3.50 Å. Os has 6 P at 2.35 Å and 2 Ce at 3.50 Å [OsP₆ octahedron, angles 83 to 97°]. P has 2 P at 2.32 and 2.35 Å, 2 Os at 2.35 Å and 1 Ce at 3.09 Å.", "Formation energy: −0.671 eV per atom, from fcc Ce (space group Fm-3m), hcp Os (space group P6_3/mmc) and black P (space group Cmce; measured enthalpies usually start from red P or else from white P, which lies higher).", "Ce's 4f electrons are in the valence. Functionals often place such levels poorly, and we haven't tested OFR2 on them.", "Magnetism: no moments survive from a start with parallel spins.", "Band gap (OFR2): 0.25 eV, direct, at Γ."]}, "run_times": {"this_calculation": ["VASP, OFR2 single point, 3 runs (17 atoms): from 5.4 min (3×3×3 k-mesh, spin-polarised, light settings) to 28 min (128 k-points) on 4 vCPUs (Intel Xeon), summing to 44 min.", "The learned potential PET-OMat, finite-difference Hessian to precondition DFT's relaxation (17 atoms): 10 s on 4 vCPUs (AMD EPYC).", "VASP, OFR2 relaxation (17 atoms, 32 k-points, 3 steps): 5.2 min on 16 vCPUs (AMD EPYC).", "VASP, OFR2 single point with band energies (17 atoms, 5×5×5 k-mesh, bands at 37 k-points): 9.8 min on 16 vCPUs (AMD EPYC).", "Together these used 6.9 vCPU-hours."]}}